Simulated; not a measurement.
{"formula": "Ta4Nb4Ru", "space_group": "I4/mmm", "property": "optical response and colour of a metal", "method": {"name": "r²SCAN", "program": "dft", "known_error": "In our tests on 21 metals, its reflectance near 633 nm missed the measured one by 4 percentage points in the median, but by 19 to 28 in copper, TiN and AuAl₂, and in an earlier test by 38 in VN."}, "notes": ["The spectrum is that of independent particles, without local fields or spin–orbit coupling. The free electrons' damping isn't calculated, but taken as 0.1 eV. The transitions between bands are smeared by 0.1 eV, and their lifetimes, which would smooth peaks and dips, are left out.", "A reflectance is a flat surface's at normal incidence, and the colour is that of its mirror reflection in daylight. They and ε are means over polarisations. The film is free-standing and has that mean ε, and the sunlight is AM1.5G. The sphere is far smaller than the wavelength, and a value for a range is a mean over photon energy.", "The lowest plasmon is taken as the first energy at which ε₁ rises through zero with an ε₂ under 2, or under 5 if that zero is sharp. The strongest peak of energy loss can lie far higher. Over 8 eV ε₁ often grazes zero, so the plasmon can be many eV wide, and another zero could have counted. Its energy hasn't been tested against measurement."], "structure": {"cell": {"a": 9.813, "c": 3.249}, "sites": [["Ta", "8h", 0.3378, 0.3378, 0], ["Nb", "8i", 0.3323, 0, 0], ["Ru", "2a", 0, 0, 0]], "relaxed_in": "r²SCAN", "starting_structure": "a calculated one from the Alexandria database"}, "values": {"unscreened_plasma_energy_of_free_electrons_eV": 5.7, "least_unscreened_plasma_energy_over_polarisations_eV": 4.85, "polarisation_of_plasmon_and_onset": "along c", "lowest_plasmon_eV": 14.3, "interband_onset_eV": null, "reflectance_percent": {"450 nm": 56, "550 nm": 61, "633 nm": 58, "650 nm": 58}, "permittivity_at_633_nm": {"ε1": 0.39, "ε2": 26}, "interband_ε2": {"0.5 eV": 112, "0.75 eV": 48, "1 eV": 31, "1.25 eV": 28, "1.5 eV": 25, "2 eV": 26, "3 eV": 18, "5 eV": 17}, "colour_CIELAB": {"L*": 82, "a*": -3, "b*": 3, "C*": 4}, "sunlight_absorbed_by_an_opaque_piece_percent": 34, "daylight_through_a_10_nm_film_percent": 16, "width_of_hyperbolic_range_eV": 0.0, "absorption_of_a_small_sphere_in_water_um2_per_um3": {"400 to 700 nm": 12, "700 to 1350 nm": 4.5}, "mean_interband_ε2_from_800_to_2500_nm": 42}, "ground_state": {"method": "r²SCAN", "program": "dft", "energy_above_hull_meV_per_atom": 0, "magnetic_order": "none"}, "notes_on_the_results": {"notes": ["The free electrons' plasma energy is 5.70 eV (4.9 across c and 7.1 along c). The plasmon is given for light polarised along c, where the crystal conducts best. That polarisation's ε₁ first rises through zero at 1.83 eV, but with an ε₂ of 25 that is too damped to count as a plasmon. The lowest zero that is sharp, or has little loss, is the plasmon at 14.30 eV.", "Up to 8 eV, the mean ε₂ of the transitions between bands has a local peak of 17 at 5.0 eV. For light polarised along c, the ε₂ of the transitions between bands is already over 1 at 0.3 eV, the lowest energy that is looked at, so no onset is given. A clear window, in which it stays under 1 just above the plasmon, is looked for only where the plasmon lies under 5 eV.", "At 633 nm, by axis, ε is −0.29 + 26i across c and 1.7 + 27i along c.", "The absorption of a small sphere of it in water has no strong, clear peak between 0.5 and 5 eV, but rises to 31 μm² per μm³ by 5 eV. The sphere's plasmon needs ε₁ near −3.5 and a small ε₂.", "From 1.83 eV to 2.12 eV, ε₁ is negative for one polarisation and positive for another, and that is the widest of several such stretches. But to count as hyperbolic it has to be larger in size than ε₂ in both, and no such range is 0.05 eV wide. Within that stretch it comes nearest at 2.08 eV, where ε is −0.79 + 27i across c and 1.0 + 30i along c."]}, "run_times": {"this_property": ["r²SCAN single point with independent-particle optics (9 atoms, 375 k-points, 155 bands, k·p interpolation between the k-points): 2.4 min on 4 vCPUs (AMD EPYC)."]}}